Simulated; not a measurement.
{"formula": "BaMgP2O7", "space_group": "P2_1/c", "property": "electronic permittivity and Born charges", "method": {"name": "HSE06 perturbation theory, with the ions held, on the structure from r²SCAN", "program": "dft", "known_error": "In our tests of HSE06 on 19 crystals without moments, the electronic permittivity was typically 2% from the measured one, and at worst 35% too low."}, "notes": ["The indices and the reflectance, at normal incidence, hold well below the gap and above the vibrations, and the polarisability is by Clausius and Mossotti's relation. A single permittivity is a mean over directions, and the single index and the reflectance follow from the mean electronic permittivity. The principal indices are listed lowest first, and the birefringence is their spread.", "Tensors have x along a and y in the plane of a and b, and a Born tensor is that of the atom at its site's listed position, with a row for each direction of the field. An element's sites are numbered in the structure's order.", "The structure's stability wasn't tested in HSE06.", "The remaining notes are on the crystal's structure and ground state.", "The gap in r²SCAN is typically 20 to 30% too narrow, by our tests."], "values": {"electronic_permittivity": 2.55, "refractive_index": 1.6, "principal_refractive_indices": [1.585, 1.6, 1.604], "birefringence": 0.019, "reflectance_below_the_gap": 0.053, "electronic_polarisability_Å3_per_formula_unit": 12.2, "electronic_permittivity_tensor": [[2.57, 0, 0], [0, 2.56, 0], [0, 0, 2.51]], "born_charges_e": [{"site": "Ba", "mean": 2.69, "tensor": [[3.0, -0.08, 0.08], [0.02, 2.75, -0.03], [-0.07, 0.11, 2.31]]}, {"site": "Mg", "mean": 2.21, "tensor": [[2.09, -0.01, -0.08], [-0.08, 2.32, 0.12], [0.09, 0.14, 2.22]]}, {"site": "P1", "mean": 3.36, "tensor": [[3.27, 0.03, 0.04], [-0.17, 3.26, 0.08], [-0.04, 0.63, 3.57]]}, {"site": "P2", "mean": 3.41, "tensor": [[3.23, 0.21, -0.19], [0.13, 3.59, -0.47], [0.15, -0.15, 3.4]]}, {"site": "O1", "mean": -1.66, "tensor": [[-1.65, -0.05, -0.52], [-0.05, -1.26, -0.17], [-0.6, -0.24, -2.08]]}, {"site": "O2", "mean": -1.71, "tensor": [[-0.96, -0.21, 0.08], [-0.2, -2.15, 1.02], [0.03, 1.05, -2.01]]}, {"site": "O3", "mean": -1.69, "tensor": [[-1.84, 0.29, 0.38], [0.21, -1.65, -0.01], [0.29, -0.09, -1.58]]}, {"site": "O4", "mean": -1.7, "tensor": [[-2.19, 0.19, -0.38], [0.1, -1.55, -0.12], [-0.39, -0.07, -1.37]]}, {"site": "O5", "mean": -1.63, "tensor": [[-1.46, -0.12, 0.23], [-0.14, -1.73, 0.52], [0.19, 0.29, -1.71]]}, {"site": "O6", "mean": -1.66, "tensor": [[-1.29, 0.24, 0.14], [0.26, -2.5, 0.16], [0.08, 0.18, -1.19]]}, {"site": "O7", "mean": -1.61, "tensor": [[-2.2, -0.04, 0.22], [-0.12, -1.09, -0.05], [0.27, 0.05, -1.55]]}]}, "structure": {"cell": {"a": 5.494, "b": 8.567, "c": 13.722, "beta": 112.14}, "sites": [["Ba", "4e", 0.0569, 0.3737, 0.2967], ["Mg", "4e", 0.3339, 0.1643, 0.1243], ["P", "4e", 0.3047, 0.6848, 0.5182], ["P", "4e", 0.3978, 0.5615, 0.1683], ["O", "4e", 0.0664, 0.655, 0.4189], ["O", "4e", 0.2543, 0.6423, 0.0554], ["O", "4e", 0.2934, 0.6353, 0.2471], ["O", "4e", 0.3094, 0.0978, 0.2917], ["O", "4e", 0.3266, 0.5774, 0.6095], ["O", "4e", 0.3244, 0.1084, 0.6531], ["O", "4e", 0.4385, 0.1888, 0.9997]], "relaxed_in": "r²SCAN", "starting_structure": "a measured one from the Crystallography Open Database"}, "ground_state": {"method": "r²SCAN", "program": "dft", "energy_above_hull_meV_per_atom": 0, "magnetic_order": "none"}, "run_times": {"this_property": ["HSE06 single point (44 atoms, 6 k-points): 28 s on 16 vCPUs (AMD EPYC).", "HSE06 DFPT permittivity and Born charges with their ground state (44 atoms, 6 k-points): 8.1 min on 32 vCPUs (AMD EPYC).", "Together these used 4.5 vCPU-hours."]}}